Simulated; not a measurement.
{"formula": "K3TeI7", "space_group": "Cm", "property": "relaxed structure and formation energy", "method": {"name": "r²SCAN+rVV10", "program": "our DFT code"}, "notes": ["A learned potential took the relaxation's first steps, and DFT finished it. No distortion of lower symmetry was looked for, except any that an order of spins or orbitals brings, so the crystal may be unstable against one.", "The values with spin–orbit coupling rest on a further run, with no atom moved. All the others leave it out. In our tests on six compounds, our DFT code and VASP differed by 0.01 eV per atom on average in the coupling's effect on the formation energy.", "The hull is built from a list of measured and predicted phases of these elements, in the same method. Most of those were relaxed by a learned potential and then loosely by DFT, which in a few left the potential's cell as it was.", "A label such as K1 counts that element's sites, in the structure's order.", "The formation energy is relative to bcc K, trigonal Te and solid I₂.", "Our list of phases has no other structure of this formula, so none was compared.", "The gap of a halide in r²SCAN+rVV10 is typically 25 to 35% too narrow, by our tests.", "With spin–orbit coupling a gap in r²SCAN+rVV10 is usually too narrow, so it needn't be nearer the real one than the gap without."], "caution": "Some of these results are doubtful; see the notes after them.", "structure": {"cell": {"a": 9.963, "b": 11.518, "c": 8.519, "beta": 102.5}, "sites": [["K", "2a", 0, 0, 0], ["K", "4b", 0.029, 0.2771, 0.452], ["Te", "2a", 0.5468, 0, 0.955], ["I", "2a", 0.1275, 0, 0.4086], ["I", "2a", 0.3691, 0, 0.1807], ["I", "2a", 0.723, 0, 0.6719], ["I", "4b", 0.2236, 0.3203, 0.154], ["I", "4b", 0.383, 0.1909, 0.7841]], "relaxed_in": "r²SCAN+rVV10", "before_relaxation": {"source": "a calculated one from the Alexandria database", "space_group": "Cm", "cell": {"a": 12.917, "b": 11.135, "c": 8.769, "beta": 118.17}, "sites": [["K", "2a", 0, 0, 0], ["K", "4b", 0.0005, 0.2841, 0.4779], ["Te", "2a", 0.5113, 0, 0.9862], ["I", "2a", 0.0252, 0, 0.3989], ["I", "2a", 0.3469, 0, 0.1399], ["I", "2a", 0.6639, 0, 0.8147], ["I", "4b", 0.1561, 0.3118, 0.2316], ["I", "4b", 0.3663, 0.1999, 0.7471]]}}, "values": {"formation_energy_eV_per_atom": -0.937, "energy_above_hull_meV_per_atom": 72, "cohesive_energy_eV_per_atom": 2.34, "band_gap_eV": 1.89, "gap_is_direct": false, "least_direct_gap_eV": 1.94, "density_g_per_cm3": 3.94, "volume_Å3_per_atom": 43.38, "magnetic_order": "none", "formation_energy_with_spin_orbit_eV_per_atom": -0.926, "band_gap_with_spin_orbit_eV": 1.58, "least_direct_gap_with_spin_orbit_eV": 1.6, "dimensions_of_bonding": 3, "is_polar": true, "nearest_neighbours_Å": {"Te–I": 2.88, "K–I": 3.38}, "neighbours": {"K1": "7 I at 3.44 to 4.06 Å [2 more I at 4.36 Å]", "K2": "7 I (6 at 3.38 to 3.69 and 1 at 4.14 Å) [1 more I at 4.70 Å]", "Te": "6 I at 2.88 to 3.28 Å [TeI₆ octahedron, uneven bonds, angles 87 to 97°]", "I1": "3 K (2 at 3.38 and 1 at 3.44 Å) and 1 I at 3.40 Å", "I2": "1 Te at 2.88 Å, 1 I at 3.40 Å and 3 K (2 at 3.59 and 1 at 3.67 Å)", "I3 and I4": "1 Te at 2.99 to 3.28 Å and 3 K at 3.48 to 3.89 Å", "I5": "1 Te at 2.93 Å and 3 K (1 at 3.47, 1 at 4.06 and 1 at 4.14 Å)"}, "shortest_distances_of_other_pairs_Å": {"K–Te": 4.45}, "lowest_mixture_of_other_formulas": [{"formula": "K2TeI6", "space_group": "P2_1/c", "share_of_atoms": 0.818, "formation_energy_eV_per_atom": -0.857, "structure_is_from": "the Materials Project"}, {"formula": "KI", "space_group": "Fm-3m", "share_of_atoms": 0.182, "formation_energy_eV_per_atom": -1.693, "structure_is_from": "the Materials Project"}], "energy_above_that_mixture_meV_per_atom": 72}, "notes_on_the_results": {"notes": ["The crystal's relaxation moved far from the starting structure.", "No moments survive from a start with parallel spins.", "The band gap is indirect, from a point near k = (0, 0.29, 0.5) to a point near k = (0.2, 1, −0.27). The least direct gap lies at the zone-boundary point k = (0, 0, 0.5). Here k is in the reciprocal axes of the conventional cell."], "on_the_method": {"known_error": "On compounds with a large volume per atom in our tests, it missed measured formation enthalpies by 0.06 eV per atom and volumes by 1.7% on average. Its competing phases and elements may have used any of our builds. Put on one zero, their energies agreed within 0.13 meV per atom in nine of ten, but about one magnetic run in fifty ended in another state."}}, "run_times": {"relaxation_and_ground_state": ["The learned potential PET-MAD, first guess at the structure, which DFT may not use (11 atoms): 12 s on 4 vCPUs (Intel Xeon).", "Our DFT code, r²SCAN+rVV10 single point, 2 runs (11 atoms, 18 k-points): 10 s and 28 s (spin-polarised) on 4 vCPUs (Intel Xeon).", "Our DFT code, r²SCAN+rVV10 relaxation, 3 runs (11 atoms): from 20 s (100 k-points, 2 steps) to 35 s (18 k-points, 19 steps) on 16 vCPUs (Intel Xeon), summing to 81 s.", "Our DFT code, r²SCAN+rVV10 single point with band energies, 2 runs (11 atoms, 24 k-points): 24 s (bands at 81 k-points) and 43 s (bands at 56 k-points) on 16 vCPUs (Intel Xeon).", "Our DFT code, r²SCAN+rVV10 single point with band energies (11 atoms, 24 k-points, bands at 17 k-points): 22 s on 4 vCPUs (Intel Xeon).", "Our DFT code, r²SCAN+rVV10+SOC single point with band energies, 2 runs (11 atoms, 18 k-points): 33 s (with a search for the band edges over many further k-points) and 80 s (bands at 11 k-points) on 16 vCPUs (Intel Xeon).", "Together these used 74 vCPU-minutes."]}}